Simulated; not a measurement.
{"formula": "TiCuGa", "space_group": "Cmcm", "property": "plasma frequency and Fermi velocity", "method": {"name": "r²SCAN", "program": "The DFT code and BoltzTraP2 26.3.1", "known_error": "In our tests on 28 metals, its plasma frequencies missed the measured ones by 13% in the median and were mostly too high, most of all in the magnets Fe and FeSn, at 1.7 and 2.6 times the measured."}, "notes": ["BoltzTraP2 interpolated the bands from 375 irreducible k-points. The sums over the Fermi surface are at 300 K, without spin–orbit coupling. The plasma frequency is Drude's, unscreened. All electrons are taken to have one mean free path λ, which isn't calculated. Correlations that make electrons heavier are left out."], "caution": "The crystal's structure or ground state is in some doubt; see the notes after the results.", "structure": {"cell": {"a": 3.923, "b": 10.912, "c": 3.945}, "sites": [["Ti", "4c", 0, 0.0908, 0.25], ["Cu", "4c", 0, 0.7511, 0.25], ["Ga", "4c", 0, 0.4027, 0.25]], "relaxed_in": "r²SCAN", "starting_structure": "a calculated one from the Alexandria database"}, "values": {"plasma_frequency_eV": 3.62, "rms_fermi_velocity_1e5_m_per_s": 4.18, "resistivity_times_mean_free_path_1e-16_ohm_m2": 16.5, "lowest_plasma_frequency_eV": 2.17, "highest_plasma_frequency_eV": 4.59, "resistivity_times_mean_free_path_along_best_axis_1e-16_ohm_m2": 10.6, "resistivity_times_mean_free_path_along_worst_axis_1e-16_ohm_m2": 44.4}, "ground_state": {"method": "r²SCAN", "program": "dft", "energy_above_hull_meV_per_atom": 45, "magnetic_order": "none"}, "notes_on_the_results": {"notes": ["The plasma frequency is 4.59 eV along c, 3.69 along a and 2.17 along b, with a root mean square of 3.62. On their own k-mesh, these sums have 0.41 states per eV and atom at the Fermi level.", "The resistivity times λ is 10.6 × 10⁻¹⁶ Ω m² along c, 15.4 along a and 44.4 along b, with a harmonic mean of 16.5.", "The remaining notes are on the crystal's structure and ground state.", "The crystal lies 45 meV per atom above another structure of this formula, one built by analogy with a form of HfCuGa, in space group P6_3/mmc."]}, "run_times": {"this_property": ["r²SCAN single point with band energies, 2 runs (6 atoms, 540 k-points): 14 s (bands at 156 k-points) and 20 s (bands at 320 k-points) on 4 vCPUs (Intel Xeon).", "r²SCAN single point with band energies (6 atoms, 540 k-points, bands at 375 k-points): 6 s on 16 vCPUs (Intel Xeon).", "BoltzTraP2, band interpolation and Boltzmann transport, 2 runs (6 atoms, 5 bands): 2 s (156 irreducible k-points) and 3 s (375 irreducible k-points) on 4 vCPUs (AMD EPYC).", "Together these used 4.2 vCPU-minutes."]}}